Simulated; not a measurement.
{"formula": "LaMoN3", "space_group": "C2/c", "property": "relaxed structure and formation energy", "method": {"name": "r²SCAN", "program": "dft", "known_error": "On compounds other than oxides and halides in our tests, it missed measured formation enthalpies by 0.06 eV per atom and volumes by 1.6% on average. Its competing phases and elements may have used any of our builds. Put on one zero, their energies agreed within 0.13 meV per atom in nine of ten, but about one magnetic run in fifty ended in another state."}, "notes": ["A learned potential took the relaxation's first steps, and DFT finished it. No distortion of lower symmetry was looked for, except any that an order of spins or orbitals brings, so the crystal may be unstable against one.", "The hull is built from a list of measured and predicted phases of these elements, in the same method. Most of those were relaxed by a learned potential and then loosely by DFT, which in a few left the potential's cell as it was.", "In our tests the cohesive energies of 22 transition metals missed by 0.4 eV per atom on average, and a compound carries its elements' errors in proportion.", "A label such as La1 counts that element's sites, in the structure's order.", "The formation energy is relative to double hcp La, bcc Mo and N₂ molecules.", "The relaxed crystal is itself among the listed phases, one from the Materials Project.", "The gap in r²SCAN is typically 20 to 30% too narrow, by our tests."], "values": {"formation_energy_eV_per_atom": -1.101, "energy_above_hull_meV_per_atom": 0, "cohesive_energy_eV_per_atom": 5.89, "band_gap_eV": 2.41, "gap_is_direct": false, "least_direct_gap_eV": 2.45, "density_g_per_cm3": 5.63, "volume_Å3_per_atom": 16.34, "magnetic_order": "none", "dimensions_of_bonding": 3, "is_polar": false, "nearest_neighbours_Å": {"Mo–N": 1.77, "La–N": 2.43}, "neighbours": {"La1": "6 N (2 at 2.43, 2 at 2.48 and 2 at 2.57 Å), 4 Mo (2 at 3.65 and 2 at 3.69 Å) and 4 La (2 at 3.66 and 2 at 3.88 Å) [LaN₆ octahedron, angles 73 to 100°]", "La2": "8 N at 2.53 to 3.06 Å, 6 Mo (2 at 3.42, 2 at 3.56 and 2 at 3.89 Å) and 2 La at 3.88 Å", "Mo": "4 N at 1.77 to 1.96 Å, 4 La at 3.42 to 3.69 Å and 2 Mo at 3.63 Å [MoN₄ tetrahedron, uneven bonds, angles 101 to 113°]", "N1": "1 Mo at 1.82 Å and 3 La (1 at 2.48 and 2 at 2.57 Å)", "N2": "1 Mo at 1.77 Å and 2 La at 2.43 and 2.53 Å", "N3": "2 Mo at 1.91 and 1.96 Å (140° apart) and 2 La at 2.80 and 3.06 Å"}, "lowest_mixture_of_other_formulas": [{"formula": "La2MoN4", "space_group": "P2_1/c", "share_of_atoms": 0.7, "formation_energy_eV_per_atom": -1.37, "structure_is_by_analogy": true}, {"formula": "Mo5N6", "space_group": "P6_3/mcm", "share_of_atoms": 0.22, "formation_energy_eV_per_atom": -0.595, "structure_is_by_analogy": true}, {"formula": "N2", "space_group": "Pa-3", "share_of_atoms": 0.08, "formation_energy_eV_per_atom": -0.016, "structure_is_from": "the Materials Project"}], "energy_above_that_mixture_meV_per_atom": -10}, "structure": {"cell": {"a": 10.797, "b": 10.099, "c": 6.294, "beta": 107.72}, "sites": [["La", "4e", 0, 0.0927, 0.25], ["La", "4e", 0, 0.6833, 0.25], ["Mo", "8f", 0.2093, 0.4102, 0.2539], ["N", "8f", 0.1149, 0.112, 0.6545], ["N", "8f", 0.1333, 0.2594, 0.1453], ["N", "8f", 0.1506, 0.4778, 0.4986]], "relaxed_in": "r²SCAN", "before_relaxation": {"source": "a calculated one from the Materials Project", "space_group": "C2/c", "cell": {"a": 10.805, "b": 10.075, "c": 6.303, "beta": 107.89}, "sites": [["La", "4e", 0, 0.0929, 0.25], ["La", "4e", 0, 0.6837, 0.25], ["Mo", "8f", 0.2095, 0.4102, 0.2529], ["N", "8f", 0.1147, 0.1119, 0.6546], ["N", "8f", 0.1339, 0.2588, 0.1454], ["N", "8f", 0.1505, 0.4783, 0.4965]]}}, "notes_on_the_results": {"notes": ["Through its 6 N, La1 shares edges with 5 La, and corners with 6 Mo. Through its 8 N, La2 shares edges with 5 La and 4 Mo, and corners with 4 Mo. Through its 4 N, Mo shares edges with 2 La, and corners with 5 La and 2 Mo (Mo–N–Mo 140°).", "Another structure of this formula, one from the Materials Project in space group R3c, lies 3 meV per atom above the crystal, which counts as a tie, and its volume is about 20% smaller.", "No moments survive from a start with parallel spins.", "The band gap is indirect, from a point near k = (0.44, 0.31, 0.12) to a point near k = (0.86, 0, −0.14). The least direct gap lies at a point near k = (0.89, 0, −0.12). Here k is in the reciprocal axes of the conventional cell."]}, "run_times": {"relaxation_and_ground_state": ["The learned potential PET-MAD, first guess at the structure, which DFT may not use (20 atoms): 16 s on 4 vCPUs (Intel Xeon).", "r²SCAN single point (20 atoms, 36 k-points, spin-polarised): 25 s on 4 vCPUs (AMD EPYC).", "r²SCAN single point (20 atoms, 120 k-points): 12 s on 16 vCPUs (AMD EPYC).", "r²SCAN relaxation (20 atoms, 36 k-points, 7 steps): 12 s on 16 vCPUs (AMD EPYC).", "r²SCAN single point with band energies, 3 runs (20 atoms, 36 k-points): from 9 s (bands at 30 k-points) to 18 s (bands at 81 k-points) on 16 vCPUs (AMD EPYC), summing to 40 s.", "Together these used 20 vCPU-minutes."]}}